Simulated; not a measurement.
{"formula": "Sr2NiTaO6", "space_group": "I4/m", "property": "relaxed structure and formation energy", "method": {"name": "r²SCAN+U (U = 2.4 eV on Ni)", "program": "dft", "known_error": "On oxides and halides with a U in our tests, it missed measured formation enthalpies by 0.03 eV per atom and volumes by 1% on average. Its competing phases and elements may have used any of our builds. Put on one zero, their energies agreed within 0.13 meV per atom in nine of ten, but about one magnetic run in fifty ended in another state."}, "notes": ["A learned potential took the relaxation's first steps, and DFT finished it. No distortion of lower symmetry was looked for, except any that an order of spins or orbitals brings, so the crystal may be unstable against one.", "The values with spin–orbit coupling rest on a further run, with no atom moved and the spins started along c. All the others leave it out.", "The hull is built from a list of measured and predicted phases of these elements, in the same method. Most of those were relaxed by a learned potential and then loosely by DFT, which in a few left the potential's cell as it was.", "The energies of the metals with a U, and of O₂, F₂ and Cl₂, each have a shift that is fitted to measured formation enthalpies.", "A label such as O1 counts that element's sites, in the structure's order.", "The formation energy is relative to fcc Sr (ferromagnetic in r²SCAN, unlike the real metal; the moments lower that metal by about 8 meV per Sr atom), Ni's fitted energy, bcc Ta and O₂'s fitted energy.", "Our list of phases has no other structure of this formula, so none was compared.", "r²SCAN+U can choose the wrong magnetic order, or give one to a crystal that really has none."], "caution": "Some of these results are doubtful; see the notes after them.", "values": {"formation_energy_eV_per_atom": -2.792, "energy_above_hull_meV_per_atom": 31, "band_gap_eV": 0.0, "states_at_fermi_level_per_eV_per_atom": 0.04, "unenhanced_sommerfeld_coefficient_mJ_per_K2_per_mol_of_atoms": 0.1, "density_g_per_cm3": 7.03, "volume_Å3_per_atom": 12.06, "magnetic_order": "antiferromagnetic", "kind_of_order_is_decided_in_this_method": false, "net_moment_μB_per_formula_unit": 0.0, "formation_energy_with_spin_orbit_eV_per_atom": -2.792, "band_gap_with_spin_orbit_eV": 0.0, "states_at_fermi_level_with_spin_orbit_per_eV_per_atom": 0.04, "dimensions_of_bonding": 3, "is_polar": false, "nearest_neighbours_Å": {"Ni–O": 1.9, "Ta–O": 1.97, "Sr–O": 2.64}, "neighbours": {"Sr": "12 O (4 at 2.64, 4 at 2.72 and 4 at 2.99 Å) [SrO₁₂ cuboctahedron]", "Ni": "6 O (4 at 1.90 and 2 at 2.12 Å) [NiO₆ octahedron, uneven bonds]", "Ta": "6 O (2 at 1.97 and 4 at 1.98 Å) [TaO₆ octahedron]", "O1": "1 Ta at 1.97 Å, 1 Ni at 2.12 Å (Ta–O–Ni 180°) and 4 Sr at 2.72 Å", "O2": "1 Ni at 1.90 Å, 1 Ta at 1.98 Å (Ni–O–Ta 165°) and 4 Sr (2 at 2.64 and 2 at 2.99 Å)"}, "shortest_distances_of_other_pairs_Å": {"Sr–Ni": 3.4, "Sr–Ta": 3.4, "Sr–Sr": 3.84, "Ni–Ta": 3.84}, "lowest_mixture_of_other_formulas": [{"formula": "Sr3NiTa2O9", "space_group": "P-3m1", "share_of_atoms": 0.75, "formation_energy_eV_per_atom": -3.141, "structure_is_from": "OQMD"}, {"formula": "SrNiO3", "space_group": "Pnma", "share_of_atoms": 0.25, "formation_energy_eV_per_atom": -1.87, "structure_is_from": "our own calculations"}], "energy_above_that_mixture_meV_per_atom": 31}, "structure": {"cell": {"a": 5.429, "c": 8.184}, "sites": [["Sr", "4d", 0, 0.5, 0.25], ["Ni", "2a", 0, 0, 0], ["Ta", "2b", 0, 0, 0.5], ["O", "4e", 0, 0, 0.2591], ["O", "8h", 0.2117, 0.278, 0]], "relaxed_in": "r²SCAN+U (U = 2.4 eV on Ni)", "before_relaxation": {"source": "a calculated one, made by putting other elements into a structure from the Materials Project or the Crystallography Open Database and relaxing it with the learned potential PET-OMat", "space_group": "I4/m", "cell": {"a": 5.594, "c": 8.09}, "sites": [["Sr", "4d", 0, 0.5, 0.25], ["Ni", "2a", 0, 0, 0], ["Ta", "2b", 0, 0, 0.5], ["O", "4e", 0, 0, 0.2543], ["O", "8h", 0.2164, 0.2852, 0]]}}, "notes_on_the_results": {"notes": ["The states at the Fermi level are averaged over about 0.1 eV. Its bands overlap so little that this average may be what gives it most of them, so they and the Sommerfeld coefficient are only rough.", "Through its 12 O, Sr shares faces with 6 Sr, 4 Ni and 4 Ta, and corners with 12 Sr. Through its 6 O, Ni shares faces with 8 Sr, and corners with 6 Ta. Through its 6 O, Ta shares faces with 8 Sr, and corners with 6 Ni.", "The magnetic order is undecided, since the lowest states are too close to rank with confidence.", "The Ni ions lie on a symmetry axis and, by a rough count from the net moment, may have their d level partly filled, and no run started from a Jahn–Teller distortion that alternates from ion to ion. So r²SCAN+U could have missed a gap that needs such a distortion, or an order of the orbitals or charges.", "Occupations of the d shells' natural orbitals, out of 1 for each spin, with U = 2.4 eV on Ni: Ni, majority 1.00 × 3, 0.99, 0.60 and minority 1.00 × 3, 0.32, 0.22.", "The electrons with a U may settle in several states, and this is the lowest that a search found in this cell.", "It has no gap, as the valence and conduction bands overlap, by at least 0.08 eV.", "With spin–orbit coupling it has no gap, as the valence and conduction bands overlap by at least 0.09 eV. Without it there is none, as they overlap by at least 0.08 eV. The two overlaps come from different k-points, so a change in them needn't all be the coupling's.", "The crystal comes out as a metal with its U, which suits insulators: a U favours moments, and an order of charges or orbitals that would open a gap can be missed."]}, "run_times": {"relaxation_and_ground_state": ["r²SCAN+U single point, 9 runs: from 7 s (10 atoms, 6×6×6 k-mesh, light settings) to 27 s (40 atoms, 16 k-points, spin-polarised, light settings) on 4 vCPUs (AMD EPYC), summing to 2.2 min.", "r²SCAN+U single point, 8 runs (spin-polarised): from 8 s (20 atoms, 108 k-points, light settings) to 58 s (40 atoms, 196 k-points) on 16 vCPUs (AMD EPYC), summing to 2.8 min.", "r²SCAN+U search for the lowest filling of the orbitals, 3 runs (spin-polarised, light settings): from 14 s (10 atoms, 3×3×3 k-mesh) to 32 s (40 atoms, 9 k-points) on 4 vCPUs (AMD EPYC), summing to 61 s.", "r²SCAN+U relaxation, 3 runs (spin-polarised): from 24 s (10 atoms, 300 k-points, 12 steps) to 52 s (40 atoms, 100 k-points, 5 steps) on 16 vCPUs (AMD EPYC), summing to 1.7 min.", "r²SCAN+U single point with band energies, 2 runs (40 atoms, 196 k-points, spin-polarised): 68 s (bands at 23 k-points) and 1.9 min (bands at 90 k-points) on 16 vCPUs (AMD EPYC).", "r²SCAN+U single point with density of states (40 atoms, 36 k-points, 288-point k-mesh for the density of states, spin-polarised): 65 s on 16 vCPUs (AMD EPYC).", "r²SCAN+U+SOC single point with density of states (40 atoms, 36 k-points, 288-point k-mesh for the density of states): 2.6 min on 16 vCPUs (AMD EPYC).", "r²SCAN+U+SOC single point with band energies (40 atoms, 36 k-points, bands at 11 k-points): 88 s on 16 vCPUs (AMD EPYC).", "Together these used 3.6 vCPU-hours."]}}